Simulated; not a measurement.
{"formula": "SrTiO3", "space_group": "R-3c", "property": "point defect", "of": {"defect": "O vacancy"}, "method": {"name": "r²SCAN supercell at one k-point, searched from several starting structures in PBEsol, corrected for its size, and set against HSE06's band edges", "program": "VASP 6.6.1, with our DFT code for the band edges and the permittivity, and pydefect 0.10.1 for the correction", "known_error": "Seven anion vacancies' levels were 0.6 eV from measured ones on average; formation energies were 0.5 eV off for Schottky and Frenkel pairs, nearly all in halides, and a like calculation of neutral oxygen vacancies was 0.8 eV off."}, "notes": ["In such a compound of Ti, HSE06's gap may be too wide as well as too narrow, and the levels' depths err with it. The edges' error also passes into the formation energies of charged states, and of those with a shallow or localised carrier.", "The remaining notes are on the crystal's structure and ground state.", "The gap in r²SCAN is typically 20 to 30% too narrow, by our tests."], "caution": "Some of these results are doubtful; see the notes after them.", "values": {"host_band_gap_eV": 3.4, "stable_charges": [2, 1, 0], "further_charges_may_be_stable": true, "transition_levels": [{"charges": "+2/+1", "above_valence_band_eV": 3.4, "below_conduction_band_eV": 0.0, "kind": "shallow donor"}, {"charges": "+1/0", "above_valence_band_eV": 3.4, "below_conduction_band_eV": 0.0, "kind": "shallow donor"}], "formation_energy_with_fermi_level_at_valence_band_top_eV": {"+2": -6.46, "+1": -3.06, "0": 0.34}, "formation_energy_with_fermi_level_in_mid_gap_eV": -3.05, "growth_for_these_energies": {"favours_the_defect": "most", "chemical_potentials_from_elements_at_0_K_eV": {"O": -5.39}, "in_equilibrium_with": ["solid Sr₄Ti₃O₁₀ from the Materials Project", "solid Ti₂O from the Materials Project"]}, "opposite_growth": {"chemical_potentials_from_elements_at_0_K_eV": {"O": -1.1}, "in_equilibrium_with": ["O₂ gas at 1000 K and 1 bar"], "adds_to_formation_energy_eV": 4.29}}, "structure": {"cell": {"a": 5.526, "c": 13.518}, "sites": [["Sr", "6a", 0, 0, 0.25], ["Ti", "6b", 0, 0, 0], ["O", "18e", 0.4815, 0, 0.25]], "relaxed_in": "r²SCAN", "starting_structure": "a calculated one from the Open Quantum Materials Database"}, "ground_state": {"method": "r²SCAN", "program": "our DFT code", "energy_above_hull_meV_per_atom": 0, "magnetic_order": "none"}, "notes_on_the_results": {"notes": ["By its imaginary polar vibration the perfect crystal would distort at 0 K, and these numbers are for the undistorted form.", "Charges from +2 to 0 were calculated, in a supercell of 60 atoms whose images lie 9.6 Å apart. There, at one mean-value k-point, away from Γ, VASP relaxed six defect structures with PBEsol, and then, with r²SCAN, the best at each charge that the defect held. A relaxation stops, often at its first step in the second functional, once it is predicted to gain under 4 meV more in the first or 8 meV in the second, and that gain is counted. One that runs out of steps may have up to 50 meV left. The size correction (after Kumagai and Oba) uses a static permittivity taken as over 200. In our DFT code's perturbation theory with r²SCAN a polar vibration is imaginary, at 92i cm⁻¹, so the crystal has no static permittivity of its own, and that vibration is taken as real and very soft.", "Aligned by the mean electrostatic potential, HSE06's valence-band top lies 0.70 eV below r²SCAN's, and its conduction-band bottom 0.40 eV above r²SCAN's, whose gap is 2.31 eV with the supercell's settings. Unless it is said below, a deep level stays put while those edges move, so its depth changes by that edge's shift.", "The level (+2/+1) is shallow: no deeper state of its electron was found by a search that began in PBEsol, and a hydrogen-like model with a calculated band mass of 0.86 free-electron masses binds it by under 0.01 eV. The level (+1/0) is shallow: no deeper state of its electron was found by a search that began in PBEsol, and a hydrogen-like model with a calculated band mass of 0.86 free-electron masses binds it by under 0.01 eV.", "At a charge of +2, its 2 nearest Ti (at first 1.96 Å away) move about 0.15 Å outwards.", "No run was made at a negative charge, since the search stops where PBEsol shows no level of the defect's own for more electrons, so such a state isn't ruled out.", "O₂ is taken as no richer than at 1000 K and 1 bar, and all else is at 0 K. With the Fermi level less than 3.23 eV above the valence-band top its energy is below zero, so it would form until it had pushed the Fermi level back."]}, "run_times": {"this_property": ["Our DFT code, r²SCAN single point, 2 runs (10 atoms): 6 s (4×4×4 k-mesh) and 6 s (7×7×7 k-mesh) on 4 vCPUs (AMD EPYC).", "Our DFT code, HSE06 single point (10 atoms, 4×4×4 k-mesh): 10 s on 16 vCPUs (AMD EPYC).", "Our DFT code, r²SCAN single point with band energies (10 atoms, 243 k-points, bands at 4 k-points): 7 s on 4 vCPUs (AMD EPYC).", "Our DFT code, r²SCAN DFPT Γ-point phonons, permittivity and Born charges with their ground state (10 atoms, 5×5×5 k-mesh, further k-points of its own for the field's response): 19 s on 16 vCPUs (AMD EPYC).", "pydefect, finite-size charge corrections, 5 runs: 2 to 3 s each on 4 vCPUs, summing to 12 s.", "Its runs, timed or not, include those on the perfect crystal, and any on an element, but not those behind its hull of competing phases."]}}